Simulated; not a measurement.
{"formula": "LiSnRuO4", "space_group": "Imma", "property": "orbital make-up of the electronic states", "method": {"name": "r²SCAN, with Löwdin's projections of the states", "program": "our DFT code", "known_error": "In our tests on 61 crystals, our DFT code and VASP agreed within 0.05 eV on a centre and 1 point on a share nine times in ten, but another choice of orbitals often changes a share by 10 to 60% of itself, and typically moves a centre by 0.1 eV, or by 0.3 for an early metal's d and 0.7 for a metal's p."}, "notes": ["Our DFT code projects the states on free atoms' orbitals, made orthogonal by Löwdin's method, and our own script averages over energy, so counts and shares are approximate.", "A shell's centre is the mean energy of the middle 80% of its filled states, over all its element's atoms, and its marks are the means around their 10% and 90% points. Its count includes its share of the bonds, so a formally empty shell has one too.", "What a shell has below the lowest energy that is counted, as in the 2s bands of N, O and F, is left out, so its count can be short.", "Energies are from the Fermi level, and states are counted down to −12 eV, or −17 for Sn 5s. A shell may have gaps between its marks, so its centre is a mean and needn't be a level. Weight in a distant band can pull a mark far out, and the centre too.", "Densities of states are of both spins, and are converged to about 5%, except beside narrow peaks and in dips. Those at the Fermi level are averaged over about 0.1 eV, so beside a steep edge they take in its tail.", "The rest of the states lies in shells that aren't named, such as most elements' outer s, or in no orbital, as between the atoms. Most metals' empty p shells aren't projected on, so their neighbours' counts and shares take in part of that weight.", "These states are calculated without spin–orbit coupling, which would split Sn 5p.", "The remaining notes are on the crystal's structure and ground state.", "Without a U, r²SCAN can turn an insulating oxide or halide with moments into a metal.", "r²SCAN can give a metal moments that are too large, or that the real one lacks, and can choose the wrong order."], "caution": "The crystal's structure or ground state is in some doubt; see the notes after the results.", "values": {"filled_shells": {"Sn 5s": {"electrons_per_atom": 0.7, "centre_eV": -7.72, "lower_mark_eV": -9.0, "upper_mark_eV": -1.8}, "Sn 5p": {"electrons_per_atom": 0.9, "centre_eV": -6.06, "lower_mark_eV": -6.9, "upper_mark_eV": -3.8}, "Ru 4d": {"electrons_per_atom": 6.3, "centre_eV": -2.52, "lower_mark_eV": -6.6, "upper_mark_eV": -0.3}, "O 2p": {"electrons_per_atom": 5.0, "centre_eV": -4.66, "lower_mark_eV": -7.0, "upper_mark_eV": -2.7}}, "states_at_the_fermi_level_per_eV_per_atom": 0.27, "mean_states_per_eV_per_atom_in_ranges_from_the_fermi_level": {"−1.5 to 0 eV": 0.43, "−0.3 to 0 eV": 0.4, "0 to 0.3 eV": 0.18, "0 to 1.5 eV": 0.095}, "shares_at_the_fermi_level_percent": {"Ru 4d": 79, "O 2p": 19, "Sn 5p": 1, "the rest": 1}, "states_at_the_fermi_level_per_eV_per_atom_of_its_element": {"Sn 5s": 0.008, "Sn 5p": 0.013, "Ru 4d": 1.49, "O 2p": 0.09}}, "structure": {"cell": {"a": 5.581, "b": 6.332, "c": 9.016}, "sites": [["Li", "4e", 0, 0.25, 0.6315], ["Sn", "4a", 0, 0, 0], ["Ru", "4c", 0.25, 0.25, 0.25], ["O", "8h", 0, 0.0103, 0.2289], ["O", "8i", 0.2426, 0.25, 0.018]], "relaxed_in": "r²SCAN", "starting_structure": "a calculated one from the Alexandria database"}, "ground_state": {"method": "r²SCAN", "program": "our DFT code", "energy_above_hull_meV_per_atom": 71, "magnetic_order": "ferromagnetic", "kind_of_order_is_decided_in_this_method": false}, "notes_on_the_results": {"notes": ["Within 1.5 eV of the Fermi level the density of states, per eV and atom and averaged over about 0.1 eV, is highest (0.72) at −0.65 eV. It stays above half of that from −0.97 to −0.12 eV. Within 1.5 eV of the Fermi level it is lowest (0.000) at +1.45 eV.", "The remaining notes are on the crystal's structure and ground state.", "The magnetic order is undecided, since the lowest states are too close to rank with confidence."]}, "run_times": {"this_property": ["Our DFT code, r²SCAN single point with density of states (14 atoms, 9×9×9 k-mesh, 16×16×16 k-mesh for the density of states, spin-polarised): 2.8 min on 16 vCPUs (Intel Xeon)."]}}